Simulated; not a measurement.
{"formula": "Mg4Pd5Sn", "space_group": "P4/mmm", "property": "plasma frequency and Fermi velocity", "method": {"name": "r²SCAN", "program": "The DFT code and BoltzTraP2 26.3.1", "known_error": "In our tests on 28 metals, its plasma frequencies missed the measured ones by 13% in the median and were mostly too high, most of all in the magnets Fe and FeSn, at 1.7 and 2.6 times the measured."}, "notes": ["BoltzTraP2 interpolated the bands from 2079 irreducible k-points. The sums over the Fermi surface are at 300 K, without spin–orbit coupling. The plasma frequency is Drude's, unscreened. All electrons are taken to have one mean free path λ, which isn't calculated. Correlations that make electrons heavier are left out."], "structure": {"cell": {"a": 3.21, "c": 15.758}, "sites": [["Mg", "2g", 0, 0, 0.0978], ["Mg", "2g", 0, 0, 0.2932], ["Pd", "1c", 0.5, 0.5, 0], ["Pd", "2h", 0.5, 0.5, 0.1948], ["Pd", "2h", 0.5, 0.5, 0.394], ["Sn", "1b", 0, 0, 0.5]], "relaxed_in": "r²SCAN", "starting_structure": "a calculated one from the Alexandria database"}, "values": {"plasma_frequency_eV": 6.35, "rms_fermi_velocity_1e5_m_per_s": 8.38, "resistivity_times_mean_free_path_1e-16_ohm_m2": 10.6, "lowest_plasma_frequency_eV": 5.87, "highest_plasma_frequency_eV": 6.58, "resistivity_times_mean_free_path_along_best_axis_1e-16_ohm_m2": 9.62, "resistivity_times_mean_free_path_along_worst_axis_1e-16_ohm_m2": 13.5}, "ground_state": {"method": "r²SCAN", "program": "dft", "energy_above_hull_meV_per_atom": 55, "magnetic_order": "none"}, "notes_on_the_results": {"notes": ["The plasma frequency is 6.58 eV in the ab plane and 5.87 along c, with a root mean square of 6.35. On their own k-mesh, these sums have 0.36 states per eV and atom at the Fermi level.", "The resistivity times λ is 9.62 × 10⁻¹⁶ Ω m² in the ab plane and 13.5 along c, with a harmonic mean of 10.6."]}, "run_times": {"this_property": ["r²SCAN single point with band energies (10 atoms, 288 k-points, bands at 63 k-points): 20 s on 4 vCPUs (AMD EPYC).", "r²SCAN single point with band energies, 9 runs (10 atoms, 288 k-points): from 10 s (bands at 132 k-points) to 26 s (bands at 1,040 k-points) on 16 vCPUs (AMD EPYC), summing to 2.6 min.", "BoltzTraP2, band interpolation and Boltzmann transport, 5 runs (10 atoms, 8 bands): from 12 s (132 irreducible k-points) to 50 s (2,079 irreducible k-points) on 4 vCPUs (AMD EPYC), summing to 1.9 min.", "Together these used 50 vCPU-minutes."]}}